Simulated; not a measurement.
{"formula": "AgGaGeS4", "space_group": "I-4", "property": "lattice thermal conductivity", "of": {"temperature_K": 600}, "method": {"name": "the phonons' Boltzmann equation with three-phonon, four-phonon and isotope scattering, and wave-like tunnelling between branches, on forces from r²SCAN", "program": "The DFT code, phono3py 4.13 and FourPhonon 1.3, with our own scripts for the force constants", "known_error": "In our test of r²SCAN near 300 K on 7 crystals with such strongly damped phonons, it was typically a factor of 1.4 from the measured value, and mostly too low."}, "notes": ["The crystal is taken as perfectly ordered, and any mixing of its elements on one kind of site, as in a solid solution, would usually lower the conductivity, and greatly if their masses differ widely.", "The conductivity is a mean over directions, for the perfect lattice as it is at 0 K, whether or not that survives to this temperature.", "The force constants were fitted to the forces in 206 randomly displaced supercells, with Born charges found by perturbation theory with r²SCAN.", "The strongest bonds set the cubic forces' share, which says little of a loosely held atom.", "The carriers' medians are weighted by the heat that each mode carries, and that of the free path needn't be the product of the other two. These medians follow whichever modes still carry the heat, so more scattering can raise them.", "Branches are counted from the lowest at each wavevector.", "The phonons' mesh has 1,694 wavevectors, and a listed mode's share of the heat is that of all its equivalent wavevectors together. The modes nearest Γ also stand for the longer waves that the mesh misses, so their shares, and those of the lowest frequencies, depend on the mesh. The four-phonon rates are sampled at random, so the lifetime and share of a mode that is scattered mostly that way can be far off.", "Tunnelling between branches is in the conductivity, and is left out of the shares of the heat and of the medians.", "Wavevectors q are in the reciprocal axes of the conventional cell.", "The remaining notes are on the crystal's structure and ground state.", "r²SCAN puts Cu's and Ag's filled d levels too high, so such a compound's gap is typically 0.6 to 1.1 eV too narrow, and can close."], "caution": "Some of these results are doubtful; see the notes after them.", "values": {"conductivity_W_per_m_K": 1.2, "conductivity_by_axis_W_per_m_K": {"a": 1.2, "b": 1.2, "c": 1.3}, "isotopically_pure_conductivity_W_per_m_K": 1.2, "conductivity_in_100_nm_grains_W_per_m_K": 0.92, "conductivity_by_axis_within_one_100_nm_grain_W_per_m_K": {"a": 0.87, "b": 0.87, "c": 1.0}, "frequency_below_which_heat_is_carried_in_100_nm_grains_cm-1": {"50%": 39, "90%": 103}, "percent_of_heat_by_the_lowest_three_branches_in_100_nm_grains": 68, "lattice_thermal_diffusivity_mm2_per_s": 0.69, "isochoric_heat_capacity_MJ_per_m3_K": 1.77, "heat_carriers": {"median_free_path_nm": 21, "median_speed_km_per_s": 2.0, "median_lifetime_ps": 8.9, "percent_of_heat_capacity_that_carries_half_the_heat": 0.54}, "frequency_below_which_heat_is_carried_cm-1": {"50%": 30, "90%": 95}, "percent_of_heat_by_frequency_cm-1": {"0 to 20": 27, "20 to 40": 37, "40 to 60": 12, "60 to 80": 5, "80 to 100": 10, "100 to 120": 3, "120 to 140": 1, "over 140": 4}, "percent_of_heat_by_branch": {"1": 36, "2": 21, "3": 19, "4": 4, "5": 4, "6": 9, "7 to 21": 6}, "modes_that_carry_the_most_heat": [{"branch": 1, "at": "q = (1/11, 0, 0)", "equivalent_wavevectors": 4, "frequency_cm-1": 11, "speed_km_per_s": 2.2, "lifetime_ps": 110, "percent_of_heat": 5.6}, {"branch": 3, "at": "q = (1/11, 0, 0)", "equivalent_wavevectors": 4, "frequency_cm-1": 20, "speed_km_per_s": 3.8, "lifetime_ps": 33, "percent_of_heat": 5.1}, {"branch": 1, "at": "q = (1/11, 0, 1/7)", "equivalent_wavevectors": 8, "frequency_cm-1": 12, "speed_km_per_s": 1.6, "lifetime_ps": 85, "percent_of_heat": 4.1}, {"branch": 3, "at": "q = (0, 0, 1/7)", "equivalent_wavevectors": 2, "frequency_cm-1": 19, "speed_km_per_s": 3.8, "lifetime_ps": 58, "percent_of_heat": 4.0}, {"branch": 1, "at": "q = (1/11, 1/11, 1/7)", "equivalent_wavevectors": 8, "frequency_cm-1": 16, "speed_km_per_s": 1.9, "lifetime_ps": 44, "percent_of_heat": 2.7}, {"branch": 2, "at": "q = (1/11, 0, 1/7)", "equivalent_wavevectors": 8, "frequency_cm-1": 19, "speed_km_per_s": 2.4, "lifetime_ps": 25, "percent_of_heat": 2.6}, {"branch": 3, "at": "q = (1/11, 0, 1/7)", "equivalent_wavevectors": 8, "frequency_cm-1": 30, "speed_km_per_s": 3.8, "lifetime_ps": 8.9, "percent_of_heat": 2.3}, {"branch": 2, "at": "q = (1/11, 0, 0)", "equivalent_wavevectors": 4, "frequency_cm-1": 13, "speed_km_per_s": 2.4, "lifetime_ps": 35, "percent_of_heat": 2.3}], "heat_capacity_weighted_anharmonic_linewidth_percent_of_frequency": 4.8, "that_linewidth_without_four_phonon_scattering_percent": 3.2, "cubic_forces_at_classical_thermal_displacements_percent_of_harmonic": 26, "four_phonon_percent_of_heat_carrying_phonons_scattering": 27, "tunnelling_percent_of_conductivity": 12}, "structure": {"cell": {"a": 5.737, "c": 9.675}, "sites": [["Ag", "2a", 0, 0, 0], ["Ga", "2b", 0, 0, 0.5], ["Ge", "2c", 0, 0.5, 0.25], ["S", "8g", 0.2187, 0.2435, 0.3646]], "relaxed_in": "r²SCAN", "starting_structure": "a calculated one from the Alexandria database"}, "ground_state": {"method": "r²SCAN", "program": "dft", "energy_above_hull_meV_per_atom": 0, "magnetic_order": "none"}, "notes_on_the_results": {"notes": ["The conductivity would be 39% higher without four-phonon scattering, and unchanged in the relaxation-time approximation.", "Our own correction for the longest sound waves, which phono3py's mesh samples poorly, gives 13% of the conductivity.", "The grains' walls are taken to scatter every phonon. The conductivity in grains includes 0.15 W/(m K) of tunnelling, which was calculated again with the walls' scattering added to the modes' widths. The values by axis within one grain include tunnelling.", "Tunnelling isn't calculated again for the mean values without four-phonon scattering and with one isotope of each element, but is held at 0.15 W/(m K).", "By the fitted force constants, the lowest optical mode at Γ is 60 cm⁻¹, moving the atoms mostly perpendicular to c, with 54% of its kinetic energy on Ag, 29% on S and 12% on Ge; and the lowest mode of the waves that double the cell, at q = (1/2, 0, 1/2), is 39 cm⁻¹, with 51% of its kinetic energy on Ag, 23% on S, 14% on Ge and 12% on Ga. Under 40 cm⁻¹ the fit can be off by tens of cm⁻¹, and can hide a weak instability. A mode can be low because its atoms are heavy, so these shares needn't show which atom is held most loosely.", "At 600 K its phonons are strongly damped. Heat then also shifts their frequencies, which is left out, and can change the value by a third or more.", "A separate calculation of its harmonic spectrum, by frozen waves, found no imaginary mode at its own wavevectors.", "The remaining notes are on the crystal's structure and ground state.", "Learned potentials relaxed some other structures of this formula and put them higher, and DFT didn't calculate them, so one may still be lower."]}, "run_times": {"this_property": ["Drawing of randomly displaced supercells: 1 s on 4 vCPUs (AMD EPYC).", "r²SCAN single point, 180 runs: from 8 s (21 atoms, 12 k-points) to 31 s (35 atoms, 9 k-points) on 4 vCPUs, summing to 57 min.", "r²SCAN single point, 30 runs: from 8 s (21 atoms, 32 k-points) to 14 s (35 atoms, 12 k-points) on 16 vCPUs (AMD EPYC), summing to 5.2 min.", "r²SCAN DFPT permittivity and Born charges with their ground state (7 atoms, 5×5×5 k-mesh, further k-points of its own for the field's response): 9 s on 16 vCPUs (AMD EPYC).", "phono3py and FourPhonon, phonon Boltzmann transport with three-phonon scattering and randomly sampled four-phonon processes, after a fit of force constants to given forces (7 atoms, 1,694 three-phonon q-points): 5.7 min on 16 vCPUs (AMD EPYC).", "Together these used 6.7 vCPU-hours."]}}